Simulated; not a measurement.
{"formula": "NbVCP", "space_group": "P6_3mc", "property": "orbital make-up of the electronic states", "method": {"name": "r²SCAN, with Löwdin's projections of the states", "program": "our DFT code", "known_error": "In our tests on 61 crystals, our DFT code and VASP agreed within 0.05 eV on a centre and 1 point on a share nine times in ten, but another choice of orbitals often changes a share by 10 to 60% of itself, and typically moves a centre by 0.1 eV, or by 0.3 for an early metal's d and 0.7 for a metal's p."}, "notes": ["Our DFT code projects the states on free atoms' orbitals, made orthogonal by Löwdin's method, and our own script averages over energy, so counts and shares are approximate.", "A shell's centre is the mean energy of the middle 80% of its filled states, over all its element's atoms, and its marks are the means around their 10% and 90% points. Its count includes its share of the bonds, so a formally empty shell has one too.", "Energies are from the Fermi level, and states are counted down to −17 eV. A shell may have gaps between its marks, so its centre is a mean and needn't be a level. Weight in a distant band can pull a mark far out, and the centre too.", "Densities of states are of both spins, and are converged to about 5%, except beside narrow peaks and in dips. Those at the Fermi level are averaged over about 0.1 eV, so beside a steep edge they take in its tail.", "The rest of the states lies in shells that aren't named, such as most elements' outer s, or in no orbital, as between the atoms. Most metals' empty p shells aren't projected on, so their neighbours' counts and shares take in part of that weight."], "values": {"filled_shells": {"Nb 4d": {"electrons_per_atom": 4.2, "centre_eV": null, "lower_mark_eV": null, "upper_mark_eV": -1.0}, "V 3d": {"electrons_per_atom": 3.9, "centre_eV": -3.08, "lower_mark_eV": -7.1, "upper_mark_eV": -0.6}, "C 2p": {"electrons_per_atom": 3.3, "centre_eV": -4.64, "lower_mark_eV": -6.4, "upper_mark_eV": -3.0}, "P 3p": {"electrons_per_atom": 3.6, "centre_eV": -4.31, "lower_mark_eV": -6.6, "upper_mark_eV": -1.9}}, "states_at_the_fermi_level_per_eV_per_atom": 0.4, "mean_states_per_eV_per_atom_in_ranges_from_the_fermi_level": {"−1.5 to 0 eV": 0.34, "−0.3 to 0 eV": 0.41, "0 to 0.3 eV": 0.41, "0 to 1.5 eV": 0.81}, "shares_at_the_fermi_level_percent": {"V 3d": 57, "Nb 4d": 27, "P 3p": 7, "C 2p": 5, "the rest": 4}, "states_at_the_fermi_level_per_eV_per_atom_of_its_element": {"Nb 4d": 0.44, "V 3d": 0.92, "C 2p": 0.077, "P 3p": 0.11}}, "structure": {"cell": {"a": 3.199, "c": 11.154}, "sites": [["Nb", "2b", "1/3", "2/3", 0], ["V", "2b", "1/3", "2/3", 0.3017], ["C", "2a", 0, 0, 0.3906], ["P", "2b", "1/3", "2/3", 0.6582]], "relaxed_in": "r²SCAN", "starting_structure": "a calculated one from the Open Quantum Materials Database"}, "ground_state": {"method": "r²SCAN", "program": "our DFT code", "energy_above_hull_meV_per_atom": 49, "magnetic_order": "none"}, "notes_on_the_results": {"notes": ["Part of Nb 4d lies far down, among the s bands, which pull its lower mark down to −9.6 eV, and can pull its centre too, which comes out at −4.01 eV, so neither is given as a value.", "Within 1.5 eV of the Fermi level the density of states, per eV and atom and averaged over about 0.1 eV, is highest (1.47) at +1.05 eV. It stays above half of that from +0.68 to +1.48 eV. Within 1.5 eV of the Fermi level it is lowest (0.20) at −0.95 eV."]}, "run_times": {"this_property": ["Our DFT code, r²SCAN single point with density of states (8 atoms, 676 k-points, 3,456-point k-mesh for the density of states): 54 s on 4 vCPUs (AMD EPYC)."]}}